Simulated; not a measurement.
{"material": "rutile TiO₂ with 2 Ga for Ti and 1 Mo for Ti in 16 formula units, in the lowest arrangement found, stress-free", "wanted": "its permittivity, soft modes and gap, as a capacitor's dielectric", "series": ["rutile TiO₂ with 2 Ga for Ti in 16 formula units, made neutral, in the lowest arrangement found, stress-free: what makes it neutral changes", "rutile TiO₂ with n times 2 Ga for Ti and 1 Mo for Ti, in the lowest arrangement found, stress-free: the share changes", "rutile TiO₂ with 2 M for Ti and 1 Mo for Ti in 16 formula units, in the lowest arrangement found, stress-free: M changes", "rutile TiO₂ with 2 Ga for Ti and 1 M for Ti in 16 formula units, in the lowest arrangement found, stress-free: M changes"], "method": "Plane-wave PAW DFT in VASP 6.6.1 (a patched build, r10), at 0 K and without spin, in a neutral periodic cell, Ti₁₃Ga₂MoO₃₂. It has a cutoff of 600 eV, mostly the GW potentials, a correction for Pulay stress, and 8 k-points, moved a quarter of a step off Γ. The learned potential PET-MAD relaxed all 27 distinct arrangements of the added and missing atoms. It then searched for distortions from 201 shaken starts, and PBEsol relaxed its lowest 5 minima and went on from the lowest. The arrangements had two searches, of which the second and longer favoured symmetric ones, and replaced the first only if PBEsol put it 3 meV per formula unit lower. Each functional relaxed the atoms and the lattice itself, and went on downhill wherever a vibration at Γ was unstable, alone or with a strain, whose stiffness was taken from the learned potential. So only distortions with this cell's period were tried. Force constants are by central differences: along all 141 directions in PBEsol, and along the soft and polar ones (17 in r²SCAN+rVV10 and 25 in the LDA) in the others, with PBEsol's between the rest. Optical permittivities and Born charges are by perturbation theory, which VASP doesn't have for meta-GGAs. So each permittivity that is labelled r²SCAN+rVV10 has that functional's structure and forces, but PBEsol's optical part and Born charges on that structure. For fields of 1 MV/cm, the atoms are relaxed at fixed strain under the field's forces on their zero-field Born charges, with the symmetry that the field leaves. Gaps are on a finer mesh through Γ. A hybrid's is for the r²SCAN+rVV10 structure, as PBEsol's gap there plus the hybrid's change from it on a coarse mesh. The dielectric-dependent hybrid is PBE0 with its share of exact exchange set to 1 over PBEsol's mean optical permittivity there. In r²SCAN+rVV10 the force on an atom of Ga has a numerical ripple as it crosses the real-space grid. That was measured by sliding the whole crystal rigidly, at one k-point, and taken off the force constants, though some of it remains in the structure and in the values in a field. ", "definitions": "Permittivities are relative and at fixed strain, for one domain with classical ions at 0 K, and have no part from moving walls, hopping defects or carriers. a, b and c are the conventional axes of the ideal rutile structure, as this cell deforms them. Where it shears them, values along a, b and c are along the three perpendicular directions that lie nearest to them. A mean is a third of the trace. A numerical range is for every force constant being 0.1 eV/Å² stiffer or softer, and a permittivity is given as over a value where a direction that carries a dipole is too flat to resolve. The permittivity between two fields is the change in electric displacement over the change in field, each applied to the relaxed cell. An axis's soft mode is the lowest transverse vibration that gives at least a tenth of the ions' permittivity along it, or else the one that gives most. Where several give about a tenth, a slight change in the forces can change which that is. A negative frequency is an imaginary one. A polar distortion is one that allows a polarisation which the ions on their ideal sites wouldn't, and may be only a dopant's off-centring. Shifts are from the nearest ideal sites, less the anions' mean shift. Their polarisation has no part from the electrons, and includes that of the atoms that move around a dopant or vacancy, which isn't ferroelectricity. Space groups hold within 0.012 Å, and coordinations are Hoppe's effective ones. A cell's framework is the bonds of the cations on Ti's sites, up to 1.3 times each one's mean length. The cell counts as its phase while it keeps most of the ideal framework's bonds, gains few others, and keeps roughly its shape, so it may be tilted, distorted, or rebuilt around a dopant.", "known_errors": ["Against measurements, where the first method is judged by marks that were set beforehand. In these checks alone, a cell with any polar distortion counts as having a 1/ε of 0, since none of the measured crystals is ferroelectric.", "1/ε of rutile, anatase, SnO₂ and GeO₂ at room temperature, in r²SCAN+rVV10, PBEsol and the LDA: 7 values are off by a mean 27%, 31% and 21%, or with signs −23%, −31% and −19% (mark 20%). That misses.", "1/ε of rutile, titanates and BaZrO₃ under 50 K, in r²SCAN+rVV10, PBEsol and the LDA: 6 values are off by a mean 32%, 49% and 31%, or with signs −27%, −49% and −2.7% (mark 20%). That misses.", "1/ε between undoped oxides or their axes, in r²SCAN+rVV10, PBEsol and the LDA: 20 changes are off by 23%, 24% and 26% of their mean size (mark 50%); the sign is right in 20, 20 and 20 of 20 (mark 80%). That passes. Scored again afterwards, with each polar cell's own permittivity: 20 changes are off by 24%, 26% and 26% of their mean size; the sign is right in 20, 19 and 20 of 20.", "1/ε with doping or alloying, in rutile, perovskites and MgO, where Al in rutile has only a sign, in r²SCAN+rVV10, PBEsol and the LDA: 7 changes are off by 132%, 122% and 136% of their mean size (mark 50%); the sign is right in 8, 5 and 7 of 10 (mark 80%). That misses. Scored again afterwards, with each polar cell's own permittivity: 7 changes are off by 62%, 72% and 63% of their mean size; the sign is right in 8, 6 and 7 of 10.", "SrTiO₃'s permittivity between ±1 MV/cm at room temperature, from a fit that is probably extrapolated, and which of two directions in rutile a field lowers more, in r²SCAN+rVV10, PBEsol and the LDA: 1 value is off by 39%, 54% and 17%, or with signs 39%, 54% and 17% (mark 30%); the sign is right in 1, 1 and 1 of 1 (mark 100%). That misses.", "Undoped oxides' soft modes at room temperature, in r²SCAN+rVV10, PBEsol and the LDA: 11 values are off by a mean 17%, 27% and 15%, or with signs −14%, −27% and −9% (mark 15%). That misses.", "Undoped oxides' lattice constants at room temperature, in r²SCAN+rVV10, PBEsol and the LDA: 12 values are off by a mean 0.2%, 0.3% and 1.2%, or with signs −0.2%, −0.3% and −1.2% (mark 0.5%). That passes.", "Undoped oxides' optical permittivity, which for the first method is PBEsol's on its structure, in r²SCAN+rVV10, PBEsol and the LDA: 7 values are off by a mean 15%, 16% and 15%, or with signs 15%, 16% and 15% (mark 10%). That misses.", "Undoped oxides' gaps, mostly optical ones, in HSE06, the dielectric-dependent hybrid, r²SCAN+rVV10, PBEsol and the LDA: 18 values are off by a mean 8%, 6%, 29%, 42% and 40%, or with signs −2.6%, 3.0%, −29%, −42% and −40% (mark 10%); 11 changes are off by 38%, 20%, 38%, 48% and 43% of their mean size (mark 50%); the sign is right in 10, 11, 10, 9 and 10 of 11 (mark 80%). That passes.", "Undoped rutile TiO₂ is much too soft here. Its permittivity in r²SCAN+rVV10 is about 270 along a and 440 along c, against a measured 90 and 167 at room temperature, and 115 and 251 at 4 K (Samara and Peercy). So it probably turns polar too readily with strain or dopants. In PBEsol even the stress-free crystal distorts, by its vibration at (½, ½, ¼), which the real one doesn't.", "A ferroelectric cell's permittivity is that of one frozen domain. So a dopant or strain that makes it more polar can lower it here, and yet raise it at room temperature, by bringing the Curie point nearer. No such permittivity has a check against measurements.", "A finer k-mesh moved a soft mode's force constant by up to 0.1 eV/Å² in rutile, anatase and SrTiO₃, which is about 3% of a permittivity of 100, and 30% of one of 1,000. Equivalent axes can differ by as much. Four cases were repeated whole on finer meshes, which moved their gaps by under 1%.", "In the first 63 repeats in Quantum ESPRESSO, with other potentials, PBEsol's 1/ε differed by a median 3%. Soft crystals differed more: KTaO₃'s permittivity was about 330 here and 2,500 there, and BaO's 109 and 75.", "A doped cell is one arrangement, and not an average over them. So the arrangement, and the cell's shape, can decide the sign of a change, and of a trend with the share.", "The learned potential slightly favours polar forms. Of the first 135 cells that were searched again from another seed, two ended lower, by 1 and 4 meV per formula unit. "], "doubts": ["Some of these results are doubtful; see the notes after them."], "principal_static_permittivities": {"r²SCAN+rVV10": [178, 198, 252], "PBEsol": [275, 358, 362]}, "its_share_of_the_ions'_permittivity": {"r²SCAN+rVV10": [0.21, 0.21, 0.34], "PBEsol": [0.38, 0.38, 0.45]}, "the_cell's_lowest_and_highest_optical_vibration_per_cm": {"PBEsol": [48, 835]}, "gap_eV": {"r²SCAN+rVV10": 1.99, "PBEsol": 1.69, "HSE06": 2.99, "dielectric-dependent hybrid": 2.8}, "dielectric-dependent_hybrid's_share_of_exact_exchange": 0.136, "space_group": {"r²SCAN+rVV10": "Cm, with a polar distortion", "PBEsol": "Cm, with a polar distortion", "LDA": "Fmm2, whose arrangement is itself polar"}, "a_b_c_A": {"r²SCAN+rVV10": [4.591, 4.591, 2.951], "PBEsol": [4.602, 4.602, 2.942]}, "angles_deg": {"r²SCAN+rVV10": [90.0, 90.0, 90.3], "PBEsol": [90.0, 90.0, 90.3]}, "volume_per_formula_unit_A3": {"r²SCAN+rVV10": 31.11, "PBEsol": 31.16}, "polarisation_of_the_ions'_shifts_by_formal_charges_uC_per_cm2": {"r²SCAN+rVV10": 5.7, "PBEsol": 7.1}, "what_explains_them_in_r²SCAN+rVV10": {"by_element": {"Ti": {"shortest_bond_A": 1.809, "coordination": 5.8, "largest_shift_A": 0.18}, "Ga": {"shortest_bond_A": 1.943, "coordination": 6.0, "largest_shift_A": 0.04}, "Mo": {"shortest_bond_A": 1.85, "coordination": 5.7, "largest_shift_A": 0.11}, "O": {"largest_shift_A": 0.07}}, "framework's_bonds": {"ideal": 96, "lost": 0, "new": 0}, "valence_edge": {"elements'_shares": {"O": 0.98}}}, "changes": {"from": "rutile TiO₂, stress-free", "the gap, in eV": {"r²SCAN+rVV10": -0.22, "PBEsol": -0.18, "HSE06": -0.41, "dielectric-dependent hybrid": -0.2, "methods_agree_on_the_sign": "yes"}}, "r²SCAN+rVV10_structure": {"cell_A": [[4.58, 4.58, 5.903], [4.58, 4.58, -5.903], [-4.603, 4.603, -5.903]], "fractional_positions": {"Ti": "0.1250 0.3720 0.0030; 0.9985 0.9991 0.9999; 0.3604 0.1377 0.9727; 0.1386 0.8774 0.5000; 0.3689 0.6178 0.5000; 0.6227 0.3775 0.5000; 0.4959 0.0134 0.5000; 0.8815 0.1386 0.5000; 0.2479 0.7492 0.9994; 0.6220 0.8750 0.9970; 0.4986 0.4990 0.0001; 0.8877 0.6103 0.0273; 0.7485 0.2486 0.0006", "Ga": "0.0011 0.5029 0.5000; 0.2485 0.2507 0.5000", "Mo": "0.7514 0.7612 0.5000", "O": "0.0973 0.0967 0.5000; 0.2217 0.2783 0.6948; 0.4759 0.0234 0.6972; 0.0269 0.4732 0.3052; 0.0992 0.5952 0.0028; 0.2788 0.2206 0.3028; 0.1510 0.1523 0.9982; 0.3464 0.3474 0.9986; 0.5964 0.0980 0.9972; 0.0261 0.9716 0.8035; 0.2768 0.7225 0.8036; 0.1524 0.6551 0.5000; 0.3516 0.8466 0.5000; 0.5278 0.4720 0.8049; 0.2229 0.7769 0.1951; 0.4031 0.4014 0.5000; 0.5982 0.5971 0.5000; 0.7772 0.2216 0.8044; 0.4728 0.5260 0.1956; 0.6543 0.1494 0.5000; 0.8472 0.3495 0.5000; 0.7226 0.2751 0.1965; 0.9732 0.0262 0.1964; 0.7281 0.7701 0.6951; 0.9658 0.5323 0.6949; 0.5329 0.9652 0.3049; 0.4003 0.9029 0.9965; 0.7709 0.7272 0.3051; 0.6527 0.6505 0.0018; 0.8478 0.8460 0.0014; 0.9038 0.3994 0.0035; 0.9005 0.8997 0.5000"}}, "notes_on_the_results": {"doubts": ["The cell has a polar distortion in r²SCAN+rVV10 and PBEsol but not in the LDA, so their static permittivities may lie on opposite sides of a polar instability.", "In r²SCAN+rVV10, PBEsol and the LDA the cell is polar, so its permittivity may be a frozen ferroelectric's, and far from that at room temperature."]}, "run_times": ["a search with the learned potential PET-MAD, 3 runs (48 atoms): 186 to 234 s each on 16 vCPUs (AMD EPYC, Intel Xeon).", "a search with the learned potential PET-MAD, 3 runs (48 atoms): 239 to 341 s each on 32 vCPUs (AMD EPYC, Intel Xeon).", "PBEsol relaxation in VASP, 21 runs (48 atoms): 166 to 1,332 s each on 32 vCPUs (AMD EPYC, Intel Xeon).", "PBEsol forces on displaced atoms in VASP, 16 runs (48 atoms): 1,397 to 3,386 s each on 32 vCPUs (AMD EPYC, Intel Xeon).", "r²SCAN+rVV10 relaxation in VASP, 4 runs (48 atoms): 993 to 2,687 s each on 32 vCPUs (AMD EPYC, Intel Xeon).", "PBEsol permittivity and Born charges by perturbation theory in VASP, 3 runs (48 atoms): 1,667 to 2,672 s each on 32 vCPUs (AMD EPYC, Intel Xeon).", "r²SCAN+rVV10 forces on displaced atoms in VASP, 8 runs (48 atoms): 1,089 to 2,891 s each on 32 vCPUs (AMD EPYC).", "r²SCAN+rVV10 forces on a crystal that slides across the grid in VASP, 3 runs (48 atoms): 2,344 to 2,959 s each on 16 vCPUs (Intel Xeon).", "r²SCAN+rVV10 relaxation under constant forces in VASP, 4 runs (48 atoms): 1,947 to 2,897 s each on 32 vCPUs (AMD EPYC, Intel Xeon).", "r²SCAN+rVV10 levels on a fine mesh in VASP (48 atoms): 1,725 s on 32 vCPUs (AMD EPYC).", "PBEsol relaxation under constant forces in VASP, 3 runs (48 atoms): 959 to 1,376 s each on 32 vCPUs (AMD EPYC, Intel Xeon).", "PBEsol levels on a fine mesh in VASP, 4 runs (48 atoms): 457 to 1,090 s each on 32 vCPUs (AMD EPYC, Intel Xeon).", "LDA relaxation in VASP, 4 runs (48 atoms): 131 to 1,296 s each on 32 vCPUs (AMD EPYC, Intel Xeon).", "LDA forces on displaced atoms in VASP, 5 runs (48 atoms): 474 to 1,896 s each on 32 vCPUs (AMD EPYC).", "LDA permittivity and Born charges by perturbation theory in VASP (48 atoms): 2,117 s on 32 vCPUs (AMD EPYC).", "LDA relaxation under constant forces in VASP, 2 runs (48 atoms): 902 to 1,187 s each on 32 vCPUs (AMD EPYC).", "LDA levels on a fine mesh in VASP (48 atoms): 861 s on 32 vCPUs (AMD EPYC).", "HSE06 single point in VASP, 3 runs (48 atoms): 1,250 to 2,057 s each on 32 vCPUs (AMD EPYC).", "dielectric-dependent hybrid single point in VASP (48 atoms): 1,076 s on 32 vCPUs (AMD EPYC)."]}